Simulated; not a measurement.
{"formula": "Na2Cu2PuS4", "space_group": "C2/m", "property": "Bader charges", "method": {"name": "r²SCAN, with Bader's analysis of the density", "program": "our DFT code", "known_error": "In our tests on over 100 crystals, our DFT code's and VASP's mean charges of an element differed by 0.01 e in the median, and by about 0.3 e at most, in perchlorates, where our DFT code's match a calculation with all the electrons."}, "notes": ["Sites are numbered by element in the order of the structure's list, and are given only where an element's atoms differ by 0.05 e or more.", "A Bader charge is not an oxidation state: in a salt it's usually smaller, and in an alloy it also counts how the atoms share the space.", "Our own script averages the atoms' charges, and gives any maximum of the density on a bond between two like atoms of a non-metal or metalloid to those atoms.", "The values leave out spin–orbit coupling.", "The remaining notes are on the crystal's structure and ground state.", "A partly filled 5f shell has several states in r²SCAN, and a calculation can end in one that is up to 0.1 eV per atom above the lowest, with another gap and another ranking of the magnetic orders.", "r²SCAN puts the filled 5f levels of plutonium too high and the empty ones too low, so the real gap may be much wider than r²SCAN's.", "r²SCAN can choose the wrong magnetic order, or give one to a crystal that really has none."], "caution": "The crystal's structure or ground state is in some doubt; see the notes after the results.", "values": {"mean_charges_e": {"Na": 0.88, "Cu": 0.46, "Pu": 1.86, "S": -1.13}, "charges_of_unlike_sites_e": {"S1": -1.1, "S2": -1.17}, "mean_basin_volumes_Å3": {"Na": 9.9, "Cu": 12.8, "Pu": 18.2, "S": 28.8}}, "structure": {"cell": {"a": 14.076, "b": 3.864, "c": 7.208, "beta": 114.01}, "sites": [["Na", "4i", 0.135, 0, 0.5635], ["Cu", "4i", 0.3173, 0, 0.0142], ["Pu", "2a", 0, 0, 0], ["S", "4i", 0.2095, 0, 0.1956], ["S", "4i", 0.4869, 0, 0.2515]], "relaxed_in": "r²SCAN", "starting_structure": "a calculated one from the Alexandria database"}, "ground_state": {"method": "r²SCAN", "program": "our DFT code", "energy_above_hull_meV_per_atom": 0, "magnetic_order": "antiferromagnetic"}, "notes_on_the_results": {"notes": ["The remaining notes are on the crystal's structure and ground state.", "The ground state's moments on plutonium are the spins alone, without the orbital moments that spin–orbit coupling brings. The real moments on plutonium, and their order, may be quite different, or they may vanish."]}, "run_times": {"this_property": ["Our DFT code, r²SCAN single point with Bader charges (18 atoms, 120 k-points, spin-polarised): 38 s on 16 vCPUs (AMD EPYC)."]}}